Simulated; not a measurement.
{"material": "amorphous P₀.₇Si₀.₃O₂.₀₁N₀.₂₂ on GaN", "family": "amorphous insulators on GaN and silicon carbide", "design": {"channel": "GaN", "host": "P", "guest": "Si", "share": 0.3, "nitrogen": 0.1}, "what": "one cell of amorphous P₀.₇Si₀.₃O₂.₀₁N₀.₂₂", "formula": "N8O68P24Si10", "method": "Quenched from the melt with the learned potential PET-MAD, which also gave the vibrations, and relaxed with its cell in r²SCAN (our DFT code). The gap with vibrations is from one snapshot, so its difference from the gap at rest is noisy. A gap is at Γ. It passes over one filled level for every 20 anions, and up to as many empty ones that are spread over fewer than ten atoms. The optical permittivity is from r²SCAN in VASP.", "check_against_measurements": {"summary": "Barriers for holes were compared with 18 photoemission values from three groups, mostly of simple oxides on GaN. A change of insulator within one group's values was 0.63 eV off, against 1.03 eV for predicting no change, but among the metal oxides alone it was hardly better than predicting no change. Barriers for electrons failed the same check (1.6 eV off, no better than no change), and oxynitrides, the interface's own dipole and the other properties are unchecked.", "properties": {"barrier for holes": {"bar": "missed, with an error in a change of 0.63 eV, where 0.5 was allowed and predicting no change gives 1.03", "least_change_taken_as_resolved": "0.65 eV"}}, "failed": {"barrier for electrons": "an error in a change of 1.63 eV, against a bar of 0.50 and 1.60 for predicting no change"}}, "known_limit": "Against 12 measured cases on GaN and SiC, ten of this method's conduction edges were within about 0.8 eV, as often high as low. MgO's was about 3 eV too low, and that of an oxide of Al and Ti 1.5 eV too high. So a change in the barrier for electrons between insulators was no better than predicting none.", "caveats": ["By our own rule, a cell is partly crystallised if its cations' strongest Bragg peak is over half a perfect crystal's. Glassy ones have 0.15 to 0.4 of it, and some lie between.", "The hybrid's gaps of these glasses can miss those of real films by about 2 eV either way. Silica's is 9.9 eV against a measured 8.9 (Afanas'ev and Stesmans, 2000), and MgO's barriers on GaN are 2.3 eV for holes and 0.1 for electrons, against a measured 1.2 and 2.8 (Supardan and colleagues, 2019)."], "quench_ps": 14.4, "partly_crystallised": false, "density_g_cm3": 2.022, "optical_permittivity_zz": 2.166, "gap_ev": {"r2scan": 5.011, "hse06": 6.092, "dielectric_dependent_pbe0": 9.037, "dielectric_dependent_pbe0_with_vibrations": 8.986}, "cations": {"P": {"anions_around": 3.958, "median_bond_angstrom": 1.558}, "Si": {"anions_around": 4.3, "median_bond_angstrom": 1.659}}, "largest_force_left_ev_angstrom": 0.035, "structure_from_learned_potential": {"lattice_angstrom": [[12.129, 0.0, 0.0], [0.0, 12.129, 0.0], [0.0, 0.0, 12.129]], "sites_fractional": [["P", 0.418, 0.201, 0.9161], ["O", 0.3699, 0.8993, 0.0831], ["O", 0.0506, 0.5879, 0.4385], ["O", 0.0127, 0.5618, 0.2339], ["O", 0.973, 0.4952, 0.6932], ["Si", 0.5573, 0.0557, 0.5372], ["O", 0.1892, 0.0228, 0.7707], ["O", 0.149, 0.882, 0.3256], ["O", 0.2336, 0.965, 0.9428], ["O", 0.1177, 0.1718, 0.9986], ["O", 0.018, 0.7642, 0.2045], ["O", 0.7915, 0.2074, 0.2012], ["O", 0.4278, 0.0808, 0.9275], ["Si", 0.1019, 0.5224, 0.3252], ["O", 0.3983, 0.6877, 0.0138], ["P", 0.7109, 0.9482, 0.3472], ["O", 0.0633, 0.6497, 0.8059], ["O", 0.2757, 0.5513, 0.0966], ["O", 0.4179, 0.602, 0.2328], ["O", 0.4773, 0.7733, 0.3361], ["Si", 0.2125, 0.1358, 0.4863], ["O", 0.5046, 0.1601, 0.4587], ["O", 0.2349, 0.011, 0.45], ["O", 0.8599, 0.657, 0.7635], ["O", 0.13, 0.1279, 0.5958], ["P", 0.2631, 0.9672, 0.064], ["N", 0.7335, 0.2946, 0.0155], ["P", 0.7073, 0.0186, 0.8856], ["O", 0.6262, 0.6481, 0.2424], ["Si", 0.1467, 0.9085, 0.4569], ["O", 0.9166, 0.1835, 0.0487], ["N", 0.7014, 0.8234, 0.3287], ["O", 0.2282, 0.558, 0.2992], ["P", 0.5049, 0.6562, 0.3281], ["P", 0.4289, 0.2571, 0.5039], ["O", 0.7365, 0.7785, 0.1237], ["P", 0.6744, 0.155, 0.2319], ["P", 0.3333, 0.5815, 0.9814], ["O", 0.3524, 0.9402, 0.7038], ["O", 0.9166, 0.6401, 0.0632], ["O", 0.4586, 0.9623, 0.5357], ["O", 0.1174, 0.3928, 0.3444], ["P", 0.0004, 0.1716, 0.9482], ["N", 0.1849, 0.2763, 0.1784], ["O", 0.6473, 0.1287, 0.9062], ["Si", 0.4305, 0.8159, 0.9926], ["P", 0.9764, 0.6104, 0.7209], ["O", 0.3939, 0.4916, 0.933], ["O", 0.3164, 0.2521, 0.9775], ["O", 0.524, 0.8251, 0.6784], ["P", 0.4113, 0.8728, 0.6135], ["P", 0.1491, 0.7177, 0.8808], ["O", 0.1961, 0.8045, 0.7993], ["P", 0.8374, 0.28, 0.0962], ["O", 0.3516, 0.7827, 0.5633], ["N", 0.4772, 0.319, 0.604], ["P", 0.947, 0.659, 0.177], ["O", 0.7132, 0.0197, 0.2396], ["N", 0.2496, 0.7376, 0.1931], ["O", 0.9847, 0.0433, 0.9227], ["O", 0.9815, 0.2447, 0.8554], ["Si", 0.9256, 0.9893, 0.8157], ["P", 0.5297, 0.2516, 0.7017], ["O", 0.6335, 0.0115, 0.4233], ["O", 0.8346, 0.963, 0.393], ["O", 0.525, 0.5734, 0.4121], ["O", 0.2387, 0.6237, 0.8977], ["O", 0.5474, 0.1257, 0.6577], ["P", 0.721, 0.731, 0.2412], ["P", 0.9095, 0.9, 0.478], ["N", 0.7403, 0.9534, 0.9876], ["O", 0.4232, 0.24, 0.7938], ["O", 0.5205, 0.2661, 0.9762], ["O", 0.9998, 0.6885, 0.6152], ["O", 0.9944, 0.0319, 0.7074], ["P", 0.1157, 0.0247, 0.6697], ["O", 0.3201, 0.1933, 0.5362], ["P", 0.2079, 0.2984, 0.3025], ["P", 0.8181, 0.7718, 0.8095], ["O", 0.8657, 0.8919, 0.5888], ["P", 0.6319, 0.8883, 0.6997], ["N", 0.9114, 0.8539, 0.8217], ["P", 0.6356, 0.2166, 0.0034], ["O", 0.1391, 0.7666, 0.4856], ["O", 0.6256, 0.2917, 0.7617], ["O", 0.8016, 0.0482, 0.8038], ["O", 0.139, 0.9204, 0.6037], ["Si", 0.2785, 0.9165, 0.8195], ["O", 0.838, 0.6716, 0.2577], ["O", 0.1614, 0.9225, 0.124], ["Si", 0.145, 0.8188, 0.2116], ["O", 0.1038, 0.759, 0.9833], ["O", 0.8971, 0.3768, 0.1327], ["O", 0.6151, 0.1423, 0.1093], ["N", 0.3408, 0.3087, 0.3103], ["O", 0.3942, 0.3438, 0.4155], ["O", 0.7441, 0.7432, 0.91], ["O", 0.9386, 0.77, 0.4375], ["P", 0.2943, 0.6226, 0.2081], ["O", 0.0165, 0.9609, 0.4536], ["O", 0.2814, 0.0842, 0.1074], ["P", 0.0345, 0.7009, 0.4925], ["O", 0.7212, 0.7982, 0.7178], ["O", 0.6182, 0.9518, 0.8114], ["O", 0.1586, 0.207, 0.3877], ["Si", 0.2252, 0.206, 0.072], ["O", 0.6569, 0.9673, 0.6089], ["O", 0.5611, 0.8188, 0.0073], ["Si", 0.6932, 0.8272, 0.0082], ["O", 0.3865, 0.8495, 0.8744]]}, "structure_after_r2scan": {"lattice_angstrom": [[11.885, 1.121, 0.332], [1.121, 12.55, -0.162], [0.332, -0.162, 12.363]], "sites_fractional": [["P", 0.3703, 0.1886, 0.9312], ["O", 0.3653, 0.8818, 0.0718], ["O", 0.1355, 0.5995, 0.4336], ["O", 0.0427, 0.5865, 0.251], ["O", 0.051, 0.5116, 0.6599], ["Si", 0.5519, 0.0565, 0.5547], ["O", 0.1686, 0.0129, 0.7685], ["O", 0.1527, 0.8924, 0.3123], ["O", 0.2235, 0.9639, 0.938], ["O", 0.0555, 0.167, 0.0454], ["O", 0.0161, 0.7824, 0.2076], ["O", 0.7519, 0.2029, 0.1966], ["O", 0.4108, 0.072, 0.9352], ["Si", 0.1475, 0.5266, 0.3169], ["O", 0.4417, 0.6811, 0.9982], ["P", 0.709, 0.9505, 0.3474], ["O", 0.1245, 0.6418, 0.7886], ["O", 0.3297, 0.5495, 0.0644], ["O", 0.4504, 0.5934, 0.211], ["O", 0.4508, 0.7799, 0.2945], ["Si", 0.1877, 0.1407, 0.4919], ["O", 0.4946, 0.1612, 0.4813], ["O", 0.218, 0.0221, 0.4348], ["O", 0.9172, 0.6717, 0.7505], ["O", 0.1058, 0.1297, 0.6031], ["P", 0.2475, 0.9528, 0.0571], ["N", 0.646, 0.3066, 0.0443], ["P", 0.6927, 0.0237, 0.9], ["O", 0.645, 0.6601, 0.2381], ["Si", 0.1518, 0.9196, 0.4432], ["O", 0.8472, 0.1937, 0.0153], ["N", 0.6744, 0.8409, 0.3213], ["O", 0.2722, 0.5177, 0.2542], ["P", 0.5079, 0.6679, 0.3046], ["P", 0.3891, 0.2488, 0.5234], ["O", 0.738, 0.7825, 0.1214], ["P", 0.6419, 0.1586, 0.2444], ["P", 0.3972, 0.5791, 0.9571], ["O", 0.3551, 0.9417, 0.7059], ["O", 0.9536, 0.6462, 0.0743], ["O", 0.472, 0.9625, 0.5432], ["O", 0.1307, 0.4098, 0.3522], ["P", 0.9699, 0.1713, 0.954], ["N", 0.1597, 0.2589, 0.2033], ["O", 0.6203, 0.1358, 0.929], ["Si", 0.4484, 0.8064, 0.9766], ["P", 0.0423, 0.6206, 0.701], ["O", 0.4787, 0.4899, 0.909], ["O", 0.2504, 0.2307, 0.9882], ["O", 0.5542, 0.8375, 0.6875], ["P", 0.4374, 0.8754, 0.6184], ["P", 0.1907, 0.7115, 0.8647], ["O", 0.2161, 0.8022, 0.7889], ["P", 0.768, 0.2833, 0.0963], ["O", 0.4039, 0.7824, 0.5685], ["N", 0.4077, 0.3119, 0.6284], ["P", 0.968, 0.676, 0.1855], ["O", 0.7055, 0.0268, 0.2488], ["N", 0.2448, 0.7115, 0.1955], ["O", 0.9749, 0.0472, 0.9219], ["O", 0.9868, 0.2386, 0.8632], ["Si", 0.9235, 0.9936, 0.8192], ["P", 0.4732, 0.2448, 0.7205], ["O", 0.6482, 0.017, 0.4431], ["O", 0.8432, 0.9275, 0.3691], ["O", 0.5288, 0.6004, 0.3977], ["O", 0.3043, 0.6247, 0.8719], ["O", 0.5074, 0.1215, 0.6757], ["P", 0.721, 0.7453, 0.2384], ["P", 0.9174, 0.8918, 0.4674], ["N", 0.7311, 0.9525, 0.9937], ["O", 0.3683, 0.236, 0.8163], ["O", 0.4496, 0.256, 0.0009], ["O", 0.0668, 0.7043, 0.6085], ["O", 0.9759, 0.0344, 0.7049], ["P", 0.1029, 0.0253, 0.6663], ["O", 0.2958, 0.1767, 0.5435], ["P", 0.1917, 0.2878, 0.3177], ["P", 0.8576, 0.7815, 0.8099], ["O", 0.8618, 0.8871, 0.5733], ["P", 0.6467, 0.9026, 0.7136], ["N", 0.9379, 0.8609, 0.8204], ["P", 0.5758, 0.2175, 0.0289], ["O", 0.1853, 0.7808, 0.4683], ["O", 0.5656, 0.2813, 0.7737], ["O", 0.7863, 0.05, 0.8182], ["O", 0.1472, 0.9287, 0.5904], ["Si", 0.2776, 0.9107, 0.8141], ["O", 0.8493, 0.6931, 0.2618], ["O", 0.1515, 0.9042, 0.1107], ["Si", 0.1453, 0.8172, 0.2086], ["O", 0.1338, 0.7447, 0.9696], ["O", 0.8231, 0.3714, 0.1284], ["O", 0.5754, 0.1425, 0.1294], ["N", 0.3275, 0.2668, 0.3294], ["O", 0.3503, 0.3273, 0.432], ["O", 0.7925, 0.7473, 0.9111], ["O", 0.9846, 0.7672, 0.4331], ["P", 0.3235, 0.6036, 0.1843], ["O", 0.008, 0.9623, 0.4541], ["O", 0.2467, 0.0632, 0.1108], ["P", 0.0967, 0.7114, 0.4852], ["O", 0.7523, 0.815, 0.7308], ["O", 0.6123, 0.9674, 0.8232], ["O", 0.1258, 0.2303, 0.4124], ["Si", 0.1759, 0.1882, 0.092], ["O", 0.6623, 0.979, 0.6261], ["O", 0.5788, 0.8148, 0.9849], ["Si", 0.7078, 0.8277, 0.0042], ["O", 0.396, 0.84, 0.8649]]}, "run_times": ["r²SCAN and HSE06 on the channel's crystal in our DFT code (4 atoms): 11 s on 16 vCPUs (Intel Xeon).", "melt, quench and vibrations of the glass with PET-MAD, 6 runs (110 atoms): 2,059 to 2,691 s each on 4 vCPUs (AMD EPYC).", "r²SCAN relaxation of the glass in our DFT code, with no result: 6,489 s on 16 vCPUs (Intel Xeon).", "r²SCAN relaxation of the glass in our DFT code, 5 runs (110 atoms): 301 to 938 s each on 16 vCPUs (Intel Xeon).", "levels of the glass in our DFT code, once with HSE06 and twice with dielectric-dependent PBE0, 5 runs (110 atoms): 314 to 472 s each on 16 vCPUs (Intel Xeon).", "melt and quench of the insulator on the channel with PET-MAD, 10 runs (296 atoms): 1,608 to 2,346 s each on 16 vCPUs (AMD EPYC).", "r²SCAN relaxation of the stack in our DFT code, 10 runs (386 atoms): 638 to 2,522 s each on 16 vCPUs (Intel Xeon)."]}